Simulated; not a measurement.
{"formula": "Li2SrPaCl8", "space_group": "Cmmm", "property": "effective masses", "method": {"name": "r²SCAN+rVV10 without spin–orbit coupling or phonons, as the bare bands' conductivity masses, averaged over each edge's carriers at 300 K", "program": "The DFT code and BoltzTraP2 26.3.1"}, "notes": ["A carrier's mass is the harmonic mean over directions.", "The distance to the next band is the least at one k-point, among the states within 0.1 eV of the edge.", "A density-of-states mass is that of one band with both spins which would hold as many carriers.", "The moments are held in their order, which a real crystal may have lost at 300 K. Another order, even of nearly the same energy, can halve or double a heavy mass.", "Values are capped at 50 mₑ. A heavier mass is only rough, and the interpolation's noise can make it far too light.", "In reality an actinide's 5f bands are much changed by spin–orbit coupling and by correlation, which are left out, so the figures for any edge that is made of them are only a rough guide.", "Coordinates of k are in the reciprocal axes of the conventional cell.", "The remaining notes are on the crystal's structure and ground state.", "Few compounds of Pa have been made, so a missing competing phase is likelier than usual.", "A partly filled 5f shell has several states in r²SCAN, and a calculation can end in one that is up to 0.1 eV per atom above the lowest, with another gap and another ranking of the magnetic orders.", "r²SCAN puts the filled 5f levels of protactinium too high and the empty ones too low, so the real gap may be much wider than r²SCAN's, as it was by 1.5 to 2 eV in our tests of three dioxides.", "With spin–orbit coupling a gap in r²SCAN+rVV10 is usually too narrow, so it needn't be nearer the real one than the gap without.", "r²SCAN+rVV10 can choose the wrong magnetic order, or give one to a crystal that really has none."], "caution": "Some of these results are doubtful; see the notes after them.", "values": {"electron_mass_mₑ": 10, "electron_masses_by_direction_mₑ": {"along c": 4.2, "along a": 30, "along b": 36}, "electron_density_of_states_mass_mₑ": 5.3, "effective_density_of_conduction_states_at_300_K_per_cm3": 3.1e+20, "conduction_bottom_at": "zone-boundary point k = (0, 1, 0.5)", "distance_to_the_next_conduction_band_of_its_spin_eV": 0.04, "distance_to_the_conduction_bottom_of_the_other_spin_eV": 0.42, "hole_mass_mₑ": "over 50", "hole_masses_by_direction_mₑ": {"along a": "over 50", "along b": "over 50", "along c": "over 50"}, "hole_density_of_states_mass_mₑ": 20, "effective_density_of_valence_states_at_300_K_per_cm3": 2.3e+21, "valence_top_at": "zone-boundary point k = (0, 0, 0.5)", "distance_to_the_next_valence_band_of_its_spin_eV": 2.55, "distance_to_the_valence_top_of_the_other_spin_eV": 2.57}, "structure": {"cell": {"a": 8.418, "b": 8.922, "c": 8.631}, "sites": [["Li", "4k", 0, 0, 0.1964], ["Sr", "2b", 0.5, 0, 0], ["Pa", "2c", 0.5, 0, 0.5], ["Cl", "4i", 0, 0.1869, 0], ["Cl", "4j", 0, 0.209, 0.5], ["Cl", "8o", 0.2868, 0, 0.2684]], "relaxed_in": "r²SCAN+rVV10", "starting_structure": "a calculated one from the Alexandria database"}, "ground_state": {"method": "r²SCAN+rVV10", "program": "dft", "energy_above_hull_meV_per_atom": 73, "magnetic_order": "ferromagnetic", "kind_of_order_is_decided_in_this_method": false}, "notes_on_the_results": {"notes": ["Holes, whose edge lies at the zone-boundary point k = (0, 0, 0.5): 240 mₑ along a, 390 along b and 24000 along c, with a harmonic mean of 450. Their density-of-states mass, that of one band with both spins which would hold as many carriers as all their valleys do, is 20.1 mₑ. At the edge's own wavevector, the next band of its spin lies 2.65 eV lower. Among the states within 0.1 eV of the edge, that vertical distance falls to about 2.55 eV. The other spin's edge lies about 2.57 eV lower.", "The gap of these bands, 1.16 eV, is well under HSE06's, 3.27, so their edges may be other states than the real ones, or have other shapes.", "The remaining notes are on the crystal's structure and ground state.", "The ground state's moments on protactinium are the spins alone, without the orbital moments that spin–orbit coupling brings. The real moments on protactinium, and their order, may be quite different, or they may vanish.", "The magnetic order is undecided, since the lowest states are too close to rank with confidence.", "The gap depends on the order: in r²SCAN+rVV10 and on the same k-points, another state, with opposed spins and no net moment, has a gap that is 0.06 eV wider."], "on_the_method": {"known_error": "We have no test on magnets or on bands as narrow as its electrons' and holes', whose masses depend strongly on the functional, and whose real carriers often hop as small polarons."}}, "run_times": {"this_property": ["r²SCAN+rVV10 single point with band energies, 4 runs (12 atoms, 6×6×6 k-mesh, spin-polarised): from 24 s (bands at 36 k-points) to 62 s (bands at 320 k-points) on 16 vCPUs (Intel Xeon), summing to 2.6 min.", "BoltzTraP2, band interpolation and Boltzmann transport (12 atoms, 6 bands, 161 irreducible k-points): 5 s on 4 vCPUs (AMD EPYC).", "Together these used 42 vCPU-minutes."]}}